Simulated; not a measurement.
{"formula": "MgO", "space_group": "Fm-3m", "property": "relaxed structure and ground state", "method": {"name": "vdW-DF-cx", "program": "VASP 6.6.1", "in_general": "The crystal is relaxed with density functional theory in VASP, a plane-wave PAW code, using vdW-DF-cx, a nonlocal van der Waals functional, with spin. DFT starts from a learned potential's guess (PET-MAD or PET-OMat) where that lies near the starting structure, and from the starting structure too where the guess goes far. A few collinear magnetic orders are tried wherever a moment survives, and the relaxation keeps the starting symmetry unless such an order lowers it. All this is at 0 K, for perfectly ordered crystals, without zero-point energy, spin–orbit coupling or a Hubbard U. VASP gives the energies, forces and stresses, and our own optimiser moves the atoms and the cell, with the stress corrected for the finite cutoff."}, "values": {"volume_Å3_per_atom": 9.46, "density_g_per_cm3": 3.54, "formation_energy_eV_per_atom": -2.844, "band_gap_eV": 4.72, "least_direct_gap_eV": 4.72, "magnetic_order": "none"}, "structure": {"cell": {"a": 4.23}, "sites": [["Mg", "4a", 0, 0, 0], ["O", "4b", 0.5, 0.5, 0.5]], "relaxed_in": "vdW-DF-cx", "starting_structure": "a measured one from the Crystallography Open Database", "before_relaxation": {"space_group": "Fm-3m", "cell": {"a": 4.212}, "sites": [["Mg", "4a", 0, 0, 0], ["O", "4b", 0.5, 0.5, 0.5]]}}, "measured": ["Measured at 298 K: a = 4.212 Å (Fiquet et al., Physics and Chemistry of Minerals, 1999; COD 9006768). The relaxed volume is 1.3% larger."], "notes_on_the_results": {"notes": ["Relaxed MgO: space group Fm-3m, 2 atoms in the primitive cell, 9.46 Å³ per atom, 3.54 g/cm³", "Neighbours: Mg has 6 O at 2.11 Å [MgO₆ octahedron]. O has 6 Mg at 2.11 Å. The shortest Mg–Mg distance is 2.99 Å.", "Formation energy: −2.844 eV per atom, from hcp Mg (space group P6_3/mmc) and O₂ molecules.", "Magnetism: no moments survive from a start with parallel spins.", "Band gap (vdW-DF-cx): 4.72 eV, direct, at Γ."]}, "run_times": {"this_calculation": ["VASP, vdW-DF-cx single point, 2 runs (2 atoms): 9 s (6×6×6 k-mesh, spin-polarised, light settings) and 13 s (10×10×10 k-mesh) on 16 vCPUs (AMD EPYC).", "The learned potential PET-OMat, finite-difference Hessian to precondition DFT's relaxation (2 atoms): 9 s on 4 vCPUs (AMD EPYC).", "VASP, vdW-DF-cx relaxation (2 atoms, 6×6×6 k-mesh, 3 steps): 16 s on 16 vCPUs (AMD EPYC).", "VASP, vdW-DF-cx single point with band energies (2 atoms, 8×8×8 k-mesh, bands at 110 k-points): 12 s on 16 vCPUs (AMD EPYC).", "Together these used 14 vCPU-minutes."]}}